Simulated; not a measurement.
{"formula": "CuMn5Br12", "space_group": "C2/m", "property": "band gap", "method": {"name": "HSE06, without phonons or spin–orbit coupling", "program": "dft", "known_error": "In our tests on 44 magnetic insulators of 3d metals, HSE06 missed the measured gap, mostly an edge of absorption, by 0.7 eV on average, and was usually too wide."}, "notes": ["HSE06 can hold up moments and open a false gap in a compound that is really a metal, as many with one d electron or a mixed valence are.", "The remaining notes are on the crystal's structure and ground state.", "r²SCAN binds monovalent Cu in halides too weakly against divalent Cu and the metal, by 0.3 to 0.5 eV for each Cu atom in our tests against measurement. So it makes the real CuCl, CuBr and CuI unstable, and halides with less Cu too stable.", "r²SCAN+U+rVV10 can choose the wrong magnetic order, or give one to a crystal that really has none."], "values": {"band_gap_eV": 1.6, "gap_type": null, "least_direct_gap_eV": null, "sizes_of_the_largest_moments_within_atomic_spheres_μB": {"Mn": 4.55, "Cu": 0.61, "Br": 0.12}}, "structure": {"cell": {"a": 6.574, "b": 11.582, "c": 12.618, "beta": 81.1}, "sites": [["Cu", "2a", 0, 0, 0], ["Mn", "2d", 0, 0.5, 0.5], ["Mn", "4g", 0, 0.3278, 0], ["Mn", "4h", 0, 0.1675, 0.5], ["Br", "4i", 0.1298, 0, 0.6219], ["Br", "4i", 0.2718, 0, 0.113], ["Br", "8j", 0.1295, 0.3335, 0.6232], ["Br", "8j", 0.2064, 0.1643, 0.878]], "relaxed_in": "r²SCAN+U+rVV10 (U = 1.7 eV on Mn)", "starting_structure": "a guess, made by putting other elements into another crystal's structure, and relaxing or resizing it with learned potentials"}, "ground_state": {"method": "r²SCAN+U+rVV10", "program": "dft", "energy_above_hull_meV_per_atom": 14, "band_gap_eV": 0.48, "magnetic_order": "antiferromagnetic"}, "notes_on_the_results": {"notes": ["Whether the gap is direct is left open, since the calculated cell, of 36 atoms, is nearly 6 copies of a smaller one, whose bands it folds together."]}, "run_times": {"this_property": ["HSE06 single point with band energies (36 atoms, 6 k-points, bands at 10 k-points, spin-polarised): 85 s on 32 vCPUs (Intel Xeon)."]}}